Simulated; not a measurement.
{"material": "Ca2SnGe2", "space_group": "P4/mbm (127)", "method": "Plane-wave PAW DFT in our DFT code, on a perfect, fully ordered crystal, which may really be disordered, or stable only at another pressure or temperature. The main method, r²SCAN, relaxed it at 0 K within its space group, and searched its primitive cell for a lower electronic or magnetic state. Its Fermi surface is in r²SCAN, PBEsol, LAK (the meta-GGA of Lebeda, Aschebrock and Kümmel), HSE06 and r²SCAN with spin–orbit coupling, all from that structure and any moments, with no further search. Spin–orbit coupling is left out unless it's named. The interpolated bands were cut into sheets at a row of energies, for a thermal mean at 295 K, and Chambers's formula was summed over the electrons' semiclassical orbits on them, without magnetic breakdown. Except in any section on phonons, the scattering isn't calculated. Every state is assumed to have either the same mean free path λ or the same relaxation time, whose size then cancels from the weak-field Hall coefficient. In r²SCAN with spin–orbit coupling the sheets are the program's coarser ones, since the run with the usual ones failed. The Hall tensors for assumed scattering in r²SCAN with spin–orbit coupling, at 295 K, and any bands' parts of them, come instead from further runs, in which our own code summed the weak-field limit of Chambers's formula over the sheets' triangles, with no orbits. Those sheets were cut at the usual accuracy, though in r²SCAN with spin–orbit coupling without the program's optional refinement.", "definitions": "The Hall tensor R is that of E = (R B) × J, and is negative for electrons. Its mean is a third of its trace. The Hall density is 1/|eR|, from that mean, and counts the carriers only for a single round pocket. ρλ is the resistivity times an equal path, and its mean is that of the mean conductivity. The Hall mobility is the size of the mean R over the mean resistivity, so in an anisotropic metal it mixes directions. It's left out where the anisotropy is extreme, or puts it above the mobility for every choice of axes. The ballistic conductance is per area of the named plane. x lies along a, y in the plane of a and b, and z at right angles to both.", "tests": "Our tests, as shares of a Hall tensor's largest component (or of 0.5e-10 m³/C, if that is more), for assumed scattering: in the main method, finer meshes and sheets moved about 4,000 metals' tensors at 0 K by a median 0.3%, about one in 100 by over 10%, and the worst by 56%. Our own sum over the triangles stands in for the orbits where the usual sheets failed, where ρλ differs over tenfold between directions, or where the tensors at 0 and 295 K lie very far apart. In PBEsol, VASP with BoltzTraP2 repeated 131 cells of up to 8 atoms within a median 2.5% for equal paths and 5% for equal times, though a tenth were over about 20% off, and the worst 73%. The finer settings moved the mean transverse magnetoresistance at 100 T nm by a median 0.3% of itself and up to 20%, where it's over 0.001%. HSE06's k-mesh is twice as coarse as the others', and neither it nor the phonons' meshes were tested.", "lab_check": "Our Hall coefficients missed their lab check, which was fixed beforehand for equal paths. In 15 nonmagnetic compounds at room temperature, two of them silicides and none an aluminide, the main method's differed from the measured ones by a median 59%, with one sign wrong, and 5 of 14 elements' signs were wrong too. For equal times the compounds' differed by 57%, with no sign wrong. With the phonons' own scattering they differed by 39%, with no sign wrong, in the 14 that gave a value. Most of the measurements are of films or were read off figures, and three doubtful ones were left out. Other studies of three of our worst misses, which we looked for only afterwards, differ from those used by up to tenfold and lie nearer to ours, so these figures may overstate our errors up to twofold.", "doubts": ["Some of these results are doubtful; see the notes after them."], "with_the_phonons'_scattering": "Its phonons weren't calculated, so its stability is unchecked too.", "Hall_coefficient_at_295_K_for_assumed_scattering_1e-10_m3_C": {"r²SCAN": {"equal_mean_free_paths": {"field along a": -0.759, "field along c": 7.15, "mean": 1.88}, "equal_relaxation_times": {"field along a": -0.681, "field along c": 5.37, "mean": 1.34}}, "PBEsol": {"equal_mean_free_paths": {"field along a": -0.311, "field along c": 7.79, "mean": 2.39}, "equal_relaxation_times": {"field along a": -0.823, "field along c": 6.33, "mean": 1.56}}, "LAK": {"equal_mean_free_paths": {"field along a": -1.11, "field along c": 6.5, "mean": 1.42}, "equal_relaxation_times": {"field along a": -0.751, "field along c": 5.41, "mean": 1.3}}, "HSE06": {"equal_mean_free_paths": {"field along a": -0.776, "field along c": 6.65, "mean": 1.7}, "equal_relaxation_times": {"field along a": -0.57, "field along c": 5.42, "mean": 1.43}}, "r²SCAN with spin–orbit coupling": {"equal_mean_free_paths": {"field along a": -0.713, "field along c": 7.5, "mean": 2.02}, "equal_relaxation_times": {"field along a": -0.715, "field along c": 4.6, "mean": 1.06}}}, "its_mean_for_equal_paths": {"sign": "All 5 methods with a value have it positive, though they share that assumption.", "range_across_methods_1e-10_m3_C": 0.97, "as_percent_of_their_mean_size": 52.0}, "from_that_mean": {"r²SCAN": {"sign": "as of holes", "Hall_density_1e22_per_cm3": 3.33, "Hall_density_per_atom": 0.814, "Hall_mobility_for_each_nm_of_path_cm2_V_s": 0.955}, "PBEsol": {"sign": "as of holes", "Hall_density_1e22_per_cm3": 2.61, "Hall_density_per_atom": 0.639, "Hall_mobility_for_each_nm_of_path_cm2_V_s": 1.26}, "LAK": {"sign": "as of holes", "Hall_density_1e22_per_cm3": 4.38, "Hall_density_per_atom": 1.07, "Hall_mobility_for_each_nm_of_path_cm2_V_s": 0.707}, "HSE06": {"sign": "as of holes", "Hall_density_1e22_per_cm3": 3.67, "Hall_density_per_atom": 0.899, "Hall_mobility_for_each_nm_of_path_cm2_V_s": 0.88}, "r²SCAN with spin–orbit coupling": {"sign": "as of holes", "Hall_density_1e22_per_cm3": 3.08, "Hall_density_per_atom": 0.755, "Hall_mobility_for_each_nm_of_path_cm2_V_s": 1.01}}, "by_band_in_r²SCAN_for_equal_paths": {"about": "The bands near the Fermi level, upwards in energy, but for those with next to no part. Two that a screw axis sticks together on a face of the zone count as one.", "bands": [{"percent_of_the_conductivity": 0.0, "part_of_the_mean_Hall_coefficient_1e-10_m3_C": 0.026}, {"percent_of_the_conductivity": 3.7, "part_of_the_mean_Hall_coefficient_1e-10_m3_C": 0.882}, {"percent_of_the_conductivity": 46.0, "part_of_the_mean_Hall_coefficient_1e-10_m3_C": 4.25}, {"percent_of_the_conductivity": 50.2, "part_of_the_mean_Hall_coefficient_1e-10_m3_C": -3.28}]}, "magnetoresistance": {"about": "The rise of the resistivity in a field, in % and to no finer than 0.001, for equal paths. It depends only on the field times the path. A mean is over fields and currents along x, y and z. These values have no lab check.", "transverse_mean": {"r²SCAN": {"100 T nm": 1.9, "1000 T nm": 43.0}, "PBEsol": {"100 T nm": 1.8, "1000 T nm": 41.0}, "LAK": {"100 T nm": 2.0, "1000 T nm": 47.0}, "HSE06": {"100 T nm": 2.0, "1000 T nm": 44.0}, "r²SCAN with spin–orbit coupling": {"100 T nm": 2.9, "1000 T nm": 56.0}}, "longitudinal_mean": {"r²SCAN": {"100 T nm": 0.64, "1000 T nm": 14.0}, "PBEsol": {"100 T nm": 0.6, "1000 T nm": 14.0}, "LAK": {"100 T nm": 0.66, "1000 T nm": 14.0}, "HSE06": {"100 T nm": 0.67, "1000 T nm": 14.0}, "r²SCAN with spin–orbit coupling": {"100 T nm": 0.61, "1000 T nm": 11.0}}, "in_r²SCAN_at_100_T_nm": {"field along x": {"current along x": 0.72, "current along y": 1.4, "current along z": 1.5}, "field along y": {"current along x": 1.4, "current along y": 0.72, "current along z": 1.5}, "field along z": {"current along x": 2.9, "current along y": 2.9, "current along z": 0.5}}}, "Fermi_surface": {"r²SCAN": {"rho_lambda_1e-16_ohm_m2": {"along a": 17.5, "along c": 26.1, "mean": 19.7}, "mean_speed_1e5_m_s": 6.82, "ballistic_conductance_1e15_S_m2": {"(001)": 0.252, "(100)": 0.403, "(110)": 0.389, "(101)": 0.354, "(111)": 0.37}}, "PBEsol": {"rho_lambda_1e-16_ohm_m2": {"along a": 17.1, "along c": 24.1, "mean": 18.9}, "mean_speed_1e5_m_s": 6.62, "ballistic_conductance_1e15_S_m2": {"(001)": 0.27, "(100)": 0.417, "(110)": 0.395, "(101)": 0.373, "(111)": 0.386}}, "LAK": {"rho_lambda_1e-16_ohm_m2": {"along a": 17.6, "along c": 28.3, "mean": 20.1}, "mean_speed_1e5_m_s": 6.91, "ballistic_conductance_1e15_S_m2": {"(001)": 0.237, "(100)": 0.393, "(110)": 0.388, "(101)": 0.339, "(111)": 0.359}}, "HSE06": {"rho_lambda_1e-16_ohm_m2": {"along a": 17.2, "along c": 25.9, "mean": 19.3}, "mean_speed_1e5_m_s": 7.64, "ballistic_conductance_1e15_S_m2": {"(001)": 0.253, "(100)": 0.41, "(110)": 0.395, "(101)": 0.359, "(111)": 0.376}}, "r²SCAN with spin–orbit coupling": {"rho_lambda_1e-16_ohm_m2": {"along a": 17.9, "along c": 26.2, "mean": 20.0}, "mean_speed_1e5_m_s": 6.66, "ballistic_conductance_1e15_S_m2": {"(001)": 0.251, "(100)": 0.394, "(110)": 0.38, "(101)": 0.349, "(111)": 0.364}}}, "at_0_K": {"Hall_coefficient_1e-10_m3_C": {"r²SCAN": {"equal_mean_free_paths": {"field along a": -0.908, "field along c": 7.63, "mean": 1.94}, "equal_relaxation_times": {"field along a": -0.69, "field along c": 6.05, "mean": 1.56}}}, "largest_change_of_a_component_with_finer_meshes_and_sheets_in_r²SCAN": {"equal_mean_free_paths": {"1e-10_m3_C": 0.005, "percent_of_the_largest_component": 0.1}, "equal_relaxation_times": {"1e-10_m3_C": 0.01, "percent_of_the_largest_component": 0.2}}}, "copper_calculated_likewise": {"Hall_coefficient_at_295_K_1e-10_m3_C": {"with_the_phonons'_scattering": {"r²SCAN": -0.399, "PBEsol": -0.389, "RPBE": -0.477}, "equal_mean_free_paths": {"r²SCAN": -0.357, "PBEsol": -0.358, "LAK": -0.35, "HSE06": -0.375}, "equal_relaxation_times": {"r²SCAN": -0.452, "PBEsol": -0.453, "LAK": -0.444, "HSE06": -0.472}}, "transverse_magnetoresistance_at_100_T_nm_percent": {"r²SCAN": 0.027, "PBEsol": 0.027, "LAK": 0.027, "HSE06": 0.028}}, "structure_in_r²SCAN": {"conventional_cell": {"lengths_A": [7.4181, 7.4181, 4.4481], "angles_deg": [90.0, 90.0, 90.0]}, "primitive_vectors_A": [[7.4181, 0.0, 0.0], [0.0, 7.4181, 0.0], [0.0, 0.0, 4.4481]], "fractional_sites": [["Ca", 0.1775, 0.6775, 0.0], ["Ca", 0.8225, 0.3225, 0.0], ["Ca", 0.3225, 0.1775, 0.0], ["Ca", 0.6775, 0.8225, 0.0], ["Sn", 0.0, 0.0, 0.5], ["Sn", 0.5, 0.5, 0.5], ["Ge", 0.3813, 0.8813, 0.5], ["Ge", 0.6187, 0.1187, 0.5], ["Ge", 0.1187, 0.3813, 0.5], ["Ge", 0.8813, 0.6187, 0.5]]}, "notes_on_the_results": {"doubts": ["In r²SCAN its bands' parts of the mean Hall coefficient for equal paths nearly cancel, so unequal scattering could change even its sign."]}, "run_times": ["r²SCAN relaxation of the crystal, with a search for lower electronic states, in our DFT code (10 atoms): 101 s on 32 vCPUs (Intel Xeon).", "r²SCAN Fermi sheets at 295 K, with their orbits in a magnetic field, in our DFT code (10 atoms): 265 s on 16 vCPUs (Intel Xeon).", "r²SCAN Fermi sheets at 0 K, with their orbits in a magnetic field, in our DFT code, 2 runs (10 atoms): 32 to 33 s each on 16 vCPUs (AMD EPYC, Intel Xeon).", "PBEsol Fermi sheets at 295 K, with their orbits in a magnetic field, in our DFT code (10 atoms): 91 s on 16 vCPUs (Intel Xeon).", "LAK Fermi sheets at 295 K, with their orbits in a magnetic field, in our DFT code (10 atoms): 228 s on 16 vCPUs (Intel Xeon).", "HSE06 Fermi sheets at 295 K, with their orbits in a magnetic field, in our DFT code (10 atoms): 318 s on 16 vCPUs (AMD EPYC 9755).", "r²SCAN with spin–orbit coupling Fermi sheets at 295 K, with their orbits in a magnetic field, in our DFT code, in which at least one calculation stopped for want of memory: 137 s on 16 vCPUs (AMD EPYC 9755).", "r²SCAN with spin–orbit coupling Fermi sheets at 295 K, with their orbits in a magnetic field, in our DFT code (10 atoms): 163 s on 16 vCPUs (Intel Xeon).", "r²SCAN with spin–orbit coupling Fermi sheets at 295 K, for the sum over their triangles, in our DFT code (10 atoms): 137 s on 16 vCPUs (Intel Xeon)."]}